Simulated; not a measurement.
{"formula": "FrMnInF6", "space_group": "Imma", "property": "orbital make-up of the electronic states", "method": {"name": "r²SCAN+U (U = 1.7 eV on Mn), with Löwdin's projections of the states", "program": "our DFT code", "known_error": "In our tests on eleven compounds of Cr to Ni, VASP's U, which acts on other orbitals than our DFT code's, gave the d states 1 to 9 points more of the valence edge, in one made the lowest empty state another band's, and moved the d states' centre up by up to 0.4 eV and the anion's p down by up to 0.6 in the five where those were compared, while another choice of orbitals often changes a share by 10 to 60% of itself."}, "notes": ["Our DFT code projects the states on free atoms' orbitals, made orthogonal by Löwdin's method, and our own script averages over energy, so counts and shares are approximate.", "A shell's centre is the mean energy of the middle 80% of its filled states, over all its element's atoms, and its marks are the means around their 10% and 90% points. Its count includes its share of the bonds, so a formally empty shell has one too.", "What a shell has below the lowest energy that is counted, as in the 2s bands of N, O and F, is left out, so its count can be short.", "Energies are from the valence-band top, and states are counted down to −12 eV, or −17 for In 5s. A shell may have gaps between its marks, so its centre is a mean and needn't be a level. Weight in a distant band can pull a mark far out, and the centre too.", "The U lowers the filled states of the shell that it acts on and raises the empty ones, so these figures depend on its size.", "The shares of the highest filled and the lowest empty state are means over any states that are degenerate with them. Those within 0.3 eV can differ, since a flatter band nearby can outweigh that state.", "These states are calculated without spin–orbit coupling, which would split In 5p.", "The remaining notes are on the crystal's structure and ground state.", "Nearly all the compounds of Fr from which the hull is built are copies of like elements' compounds, so a missing competing phase is likelier than usual.", "In our tests on five chlorides and bromides, the gap in r²SCAN with a U was up to 1.5 eV too narrow. We have tested no fluoride, whose gap may be several eV too narrow.", "r²SCAN+U can choose the wrong magnetic order, or give one to a crystal that really has none."], "caution": "Some of these results are doubtful; see the notes after them.", "structure": {"cell": {"a": 7.654, "b": 7.866, "c": 11.031}, "sites": [["Fr", "4e", 0, 0.25, 0.6048], ["Mn", "4c", 0.25, 0.25, 0.25], ["In", "4a", 0, 0, 0], ["F", "4e", 0, 0.25, 0.3186], ["F", "4e", 0, 0.25, 0.9303], ["F", "16j", 0.1963, 0.0539, 0.1216]], "relaxed_in": "r²SCAN+U (U = 1.7 eV on Mn)", "starting_structure": "a guess, made by putting other elements into another crystal's structure, with its cell estimated from like compounds, by learned potentials and a fit to DFT's volumes"}, "values": {"filled_shells": {"Mn 3d": {"electrons_per_atom": 5.1, "centre_eV": -1.75, "lower_mark_eV": -5.1, "upper_mark_eV": -0.1}, "In 5s": {"electrons_per_atom": 0.4, "centre_eV": -7.42, "lower_mark_eV": -7.8, "upper_mark_eV": -5.6}, "In 5p": {"electrons_per_atom": 0.5, "centre_eV": -5.8, "lower_mark_eV": -6.8, "upper_mark_eV": -4.4}, "F 2p": {"electrons_per_atom": 5.7, "centre_eV": -4.54, "lower_mark_eV": -6.2, "upper_mark_eV": -3.5}}, "shares_within_0.3_eV_of_the_valence_band_top_percent": {"Mn 3d": 70, "F 2p": 26, "the rest": 3}, "shares_within_0.3_eV_of_the_conduction_band_bottom_percent": {"In 5s": 30, "F 2p": 9, "In 5p": 1, "Mn 3d": 1, "the rest": 59}, "shares_of_the_highest_filled_state_percent": {"Mn 3d": 70, "F 2p": 27, "the rest": 3}, "shares_of_the_lowest_empty_state_percent": {"In 5s": 27, "F 2p": 7, "Mn 3d": 1, "the rest": 65}}, "ground_state": {"method": "r²SCAN+U", "program": "our DFT code", "energy_above_hull_meV_per_atom": 0, "magnetic_order": "antiferromagnetic"}, "notes_on_the_results": {"notes": ["The rest of the states lies in shells that aren't named, such as most elements' outer s, or in no orbital, as between the atoms. At the conduction-band bottom it is so large that the named shells are a poor description. Most metals' empty p shells aren't projected on, so their neighbours' counts and shares take in part of that weight."]}, "run_times": {"this_property": ["Our DFT code, r²SCAN+U single point with density of states (18 atoms, 5×5×5 k-mesh, 10×10×10 k-mesh for the density of states, spin-polarised): 3.6 min on 16 vCPUs (Intel Xeon)."]}}